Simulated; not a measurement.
{"fragment": "Al(N(CH3)2)2", "formula": "AlC4H12N2", "face": "Al₃Ti(110)", "about": "Part of a network of reactions for the thermal atomic layer deposition of Al3Ti on itself. The slab was cut from the crystal at rev-vdW-DF2's lattice (a = 3.833, c = 8.610 Å), and is 8.1 Å thick, with its lowest 57% of atoms held and Al outermost. In rev-vdW-DF2 it had the lowest surface energy of 23 endings of 9 low-index faces that aren't polar, each in its smallest cell, at chemical potentials midway between those of the film's equilibria with its two neighbouring solids. In rev-vdW-DF2's tests of this slab with Cl, CO and an adatom, a finer k-mesh than the energies' moved an energy of adsorption by up to 0.03 eV (1.9%), a wider cell (where the site was the same) by 0.007 eV (0.5%), and more held layers by 0.07 eV (4.5%), where the percentages are of those energies' mean size.", "method": "Plane-wave PAW DFT. rev-vdW-DF2 made the structures and vibrations, from starts that learned potentials proposed, and r²SCAN+rVV10, optB88-vdW and RPBE are single points on those structures. optB88-vdW is close kin to rev-vdW-DF2, so their agreement shows little, and RPBE has no dispersion, so it binds large fragments too weakly. A star marks what is adsorbed. Each fragment is alone in its cell on a clean face, where a film that grows is crowded and rough. Energies are electronic, with no zero-point energy unless they say so. The slab is Al66Ti18, with its lowest 48 atoms held, in a cell of 1.40 nm² by 25 Å, with a dipole correction. Its k-mesh is 2×2 shifted for structures and 3×3 shifted for energies, which are extrapolated from a Gaussian smearing of 0.2 eV. Each energy had a search for lower electronic states. rev-vdW-DF2's also tested for a magnet, and the other methods have spin only where it found one. Free molecules and solids were relaxed in rev-vdW-DF2 too, in cells and meshes of their own, and each method has one cutoff for them and the slab. Atoms count as bonded within 1.22 times the sum of their covalent radii plus 0.1 Å, and hollows of different stacking aren't told apart. Wavenumbers are with the slab held still, so by the reduced mass the stretch of a bond to one of its atoms is too low, by up to about half where that atom is much the lighter.", "search": "The learned potential PET-MAD relaxed 112 starts, which were made by docking it at random sites. It then tried 96 changes to the lowest. Another learned potential relaxed 144 more starts. DFT relaxed 2 of the proposed structures.", "known_errors": ["Against 9 binding energies of H, O and small molecules on Ru, Rh and Ir, derived from measurements, the mean absolute error was 0.33 eV (29% of the mean size) in rev-vdW-DF2, 0.49 (43%) in r²SCAN+rVV10, 0.33 (29%) in optB88-vdW and 0.29 (25%) in RPBE. In rev-vdW-DF2, all of them were too strong. RPBE's error is mostly that of NH₃ and two alkanes, which it binds too weakly or not at all. In rev-vdW-DF2, 7 differences between them of over 0.2 eV (0.61 on average) were 25% off, and 100% had the right sign. So rev-vdW-DF2 missed our pass mark (0.2 eV and 25%, with differences under 50% off and 85% right in sign). Trends between faces are barely tested. No measured case had a halogen, a precursor or a large ligand, or was on Mo or a compound.", "In all 26 whole reactions that were checked against tabulated enthalpies (of metal halides, carbonyls and RuO₄), all four methods put the way from the gaseous precursor to the film too far uphill, by a mean 1.6 to 1.9 eV a molecule (47% to 57% of the mean size). Their spread doesn't show this error, and how it's shared among the steps is unknown.", "A random 75 early fragments were searched again, about three times as hard and from another seed. In rev-vdW-DF2 that found a state over 0.1 eV lower (3% of a mean formation energy) in 6 of them, by at most 0.8 eV. The larger ones among them had had about 50 to 65 starts on PET-MAD, where later ones have 112."], "formation_energy_eV": {"reaction": "Al(solid) + 4 CH4(g) + 2 NH3(g) → Al(N(CH3)2)2* + 5 H2(g)", "rev-vdW-DF2": 1.1, "r²SCAN+rVV10": 1.49, "optB88-vdW": 0.88, "RPBE": 3.17, "range": "2.29 eV, 138% of their mean size (0.61 eV without RPBE)", "signs": "agree"}, "in_rev-vdW-DF2": {"bonded": "Al to 4 Al and 1 Ti; N to 1 Al (×2)", "bonds_to_the_slab_Å": {"Al1–Ti(s)": [2.56], "Al1–Al(s)": [2.76, 2.76, 2.85, 2.85], "N6–Al(s)": [2.13], "N15–Al(s)": [2.13]}, "own_bonds_Å": {"Al1–N6": 1.95, "C2–N6": 1.48, "N6–C7": 1.48, "Al1–N15": 1.95, "C11–N15": 1.48, "N15–C16": 1.48}, "bader_charge_e": -0.75, "bader_charges_e": {"Al1": 1.06, "C2": 0.29, "N6": -1.49, "C7": 0.29, "C11": 0.29, "N15": -1.49, "C16": 0.29}, "work_function_eV": {"clean": 4.3, "with_it": 3.43}, "d_band_centre_of_the_bonded_atoms_when_clean_eV": 1.23, "largest_move_of_a_slab_atom_Å": 0.2, "wavenumbers_cm-1": "79 85 97 104 119 147 179 188 190 237 239 248 255 265 283 328 362 397 416 499 539 884 886 1020 1021 1074 1074 1095 1096 1134 1134 1205 1206 1383 1383 1408 1411 1414 1416 1430 1432 1437 1440 1451 1456 2882 2884 2886 2888 2935 2936 2945 2946 2963 2963 2979 2979", "poses_and_their_eV_above_it_on_the_structures_mesh": [["Al to 4 Al and 1 Ti; N to 1 Al (×2)", 0.0], ["Al to 3 Al and 1 Ti; N to 1 Al (×2)", 0.23]], "structure_Å": "Al1 0.00 0.00 1.21; C2 -2.35 0.79 2.76; H3 -3.06 1.61 2.96; H4 -2.85 0.07 2.09; H5 -2.12 0.29 3.72; N6 -1.12 1.31 2.12; C7 -0.47 2.27 3.04; H8 -1.14 3.12 3.24; H9 -0.22 1.79 4.00; H10 0.46 2.66 2.59; C11 2.35 -0.79 2.76; H12 2.85 -0.07 2.09; H13 3.06 -1.61 2.97; H14 2.12 -0.29 3.72; N15 1.12 -1.31 2.12; C16 0.47 -2.27 3.04; H17 0.21 -1.79 4.00; H18 1.13 -3.12 3.24; H19 -0.46 -2.65 2.59; Ti(s) 0.00 0.00 -1.35; Al(s) -1.39 -2.13 -0.08; Al(s) 1.39 2.13 -0.08; Al(s) 1.42 -2.13 0.18; Al(s) -1.42 2.13 0.18"}, "run_times": ["a search for a fragment's poses with the learned potential PET-MAD (103 atoms): 692 s on 16 vCPUs (AMD EPYC).", "relaxations with a learned potential, and not DFT (103 atoms): 41 s on one shared H100.", "rev-vdW-DF2 relaxation of a slab, 3 runs (84 to 103 atoms): 22 to 228 s each on 16 vCPUs (AMD EPYC, Intel Xeon).", "rev-vdW-DF2 single point on a slab, with a search for lower electronic states, 3 runs (84 to 103 atoms): 16 to 729 s each on 16 vCPUs (AMD EPYC, Intel Xeon).", "r²SCAN+rVV10 single point on a slab, with a search for lower electronic states, 2 runs (84 to 103 atoms): 87 to 323 s each on 16 vCPUs (AMD EPYC, Intel Xeon).", "optB88-vdW single point on a slab, with a search for lower electronic states, 2 runs (84 to 103 atoms): 23 to 49 s each on 16 vCPUs (AMD EPYC).", "RPBE single point on a slab, with a search for lower electronic states, 2 runs (84 to 103 atoms): 21 to 51 s each on 16 vCPUs (AMD EPYC, Intel Xeon).", "rev-vdW-DF2 force constants of an adsorbate by finite differences in the DFT code, 4 runs (103 atoms): 296 to 1,961 s each on 16 vCPUs (AMD EPYC, Intel Xeon)."]}